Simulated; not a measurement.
{"formula": "TaRu2Zn", "space_group": "P4/mmm", "property": "plasma frequency and Fermi velocity", "method": {"name": "r²SCAN", "program": "The DFT code and BoltzTraP2 26.3.1", "known_error": "In our tests on 28 metals, its plasma frequencies missed the measured ones by 13% in the median and were mostly too high, most of all in the magnets Fe and FeSn, at 1.7 and 2.6 times the measured."}, "notes": ["BoltzTraP2 interpolated the bands from 324 irreducible k-points. The sums over the Fermi surface are at 300 K, without spin–orbit coupling. The plasma frequency is Drude's, unscreened. All electrons are taken to have one mean free path λ, which isn't calculated. Correlations that make electrons heavier are left out."], "structure": {"cell": {"a": 3.125, "c": 5.944}, "sites": [["Ta", "1a", 0, 0, 0], ["Ru", "2h", 0.5, 0.5, 0.2563], ["Zn", "1b", 0, 0, 0.5]], "relaxed_in": "r²SCAN", "starting_structure": "a calculated one from the Open Quantum Materials Database"}, "values": {"plasma_frequency_eV": 4.64, "rms_fermi_velocity_1e5_m_per_s": 4.88, "resistivity_times_mean_free_path_1e-16_ohm_m2": 12.3, "lowest_plasma_frequency_eV": 3.46, "highest_plasma_frequency_eV": 5.13, "resistivity_times_mean_free_path_along_best_axis_1e-16_ohm_m2": 10.6, "resistivity_times_mean_free_path_along_worst_axis_1e-16_ohm_m2": 18.6}, "ground_state": {"method": "r²SCAN", "program": "dft", "energy_above_hull_meV_per_atom": 0, "magnetic_order": "none"}, "notes_on_the_results": {"notes": ["The plasma frequency is 5.13 eV in the ab plane and 3.46 along c, with a root mean square of 4.64. On their own k-mesh, these sums have 0.50 states per eV and atom at the Fermi level.", "The resistivity times λ is 10.6 × 10⁻¹⁶ Ω m² in the ab plane and 18.6 along c, with a harmonic mean of 12.3."]}, "run_times": {"this_property": ["r²SCAN single point with band energies, 3 runs (4 atoms, 810 k-points): from 9 s (bands at 324 k-points) to 13 s (bands at 320 k-points) on 4 vCPUs (AMD EPYC), summing to 32 s.", "BoltzTraP2, band interpolation and Boltzmann transport, 2 runs (4 atoms, 5 bands): 7 s (324 irreducible k-points) and 9 s (126 irreducible k-points) on 4 vCPUs (AMD EPYC).", "Together these used 3.2 vCPU-minutes."]}}